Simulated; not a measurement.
{"title": "The residual resistivity of amorphous Ti54C36N10", "composition, at.%": {"Ti": 54.3, "C": 35.7, "N": 10.0}, "series": ["The residual resistivity of amorphous Ti–C–N with Ti:C about 3:2", "The residual resistivity of amorphous Ti–C–N with about 10 at.% N"], "method": "The Kubo–Greenwood formula, summed by our own script on the levels and velocities of plane-wave PAW DFT in VASP 6.6.1, in r²SCAN, PBEsol and LDA, all on structures that PBEsol relaxed at 520 eV on 2×2×2 k-points. Each method has one self-consistent run on each cell, on 8 other inequivalent k-points, at 400 eV, with a Gaussian smearing of 0.1 eV and the PBE PAW datasets C, N and Ti_pv. The runs have no spin, and no moments were tried. A periodic cell conducts perfectly by itself, so each one's conductivity, as a mean over directions, was summed with an added scattering rate η of 0.1 to 0.5 eV (a Lorentzian's half width), and fitted to 1/(ρ + aη) + cη. The result is the cells' mean ρ, and the extrapolation is our own. The atoms are at rest, so it leaves out phonons, as well as grain boundaries, surfaces, spin–orbit coupling and localisation beyond the cell.", "structures found by": "Three glasses of 140 atoms in a cube were quenched on the learned potential PET-MAD-XS, which has no spin, with every mass set to 40 u. Each random packing was held at 4200 K for 4 ps, cooled to 1260 K at a fixed volume, in 5 or 20 ps, and then further at zero pressure. The learned potential PET-MAD relaxed its atoms, and PBEsol then relaxed those and its volume. That is a far faster quench than any real one, and a deposited film may be less dense, differently ordered, partly crystalline or of several phases.", "our tests": "We haven't tested the size of the glass's cell, or the speed of its quench.", "lab check": "This method missed its lab check on glasses. r²SCAN (or PBEsol, for one with moments) was off by a factor of 1.5 on average, where our limit for passing is 1.35, against the measured resistivities of 14 amorphous alloys of transition metals with Si, Al or N. It was too low for 12 of them, and sevenfold too low for the richest in Si. It also put two of Ti with Si in the wrong order, among three pairs that differ only in composition. All were of two elements, only one had N, and none had Cu, Ru, Rh, Ir, B, C, O or two transition metals.", "results": {"r²SCAN": {"the residual resistivity, in µΩ·cm": 246, "the same from each cell alone, µΩ·cm": [246, 246, 247], "the same from η of 0.2 to 0.6 eV, µΩ·cm": 245, "states at the Fermi level, per eV and atom": 0.45}, "PBEsol": {"the residual resistivity, in µΩ·cm": 234, "the same from each cell alone, µΩ·cm": [234, 233, 235], "the same from η of 0.2 to 0.6 eV, µΩ·cm": 233, "states at the Fermi level, per eV and atom": 0.49}, "LDA": {"the residual resistivity, in µΩ·cm": 233, "the same from each cell alone, µΩ·cm": [233, 231, 233], "the same from η of 0.2 to 0.6 eV, µΩ·cm": 231, "states at the Fermi level, per eV and atom": 0.49}}, "the methods' range, as % of their mean": 5, "each element's rough share of the states at the Fermi level within the atoms' spheres, in r²SCAN, %": {"Ti": 93, "C": 5, "N": 2}, "the relaxed cells, in PBEsol": {"density, g/cm³": 4.69, "shortest and typical distance from an atom of the first element to the nearest of the second, Å": {"N–N": [2.55, 3.01], "N–C": [2.54, 2.77], "N–Ti": [1.87, 1.97], "C–C": [1.4, 2.76], "C–Ti": [1.91, 2.06], "Ti–Ti": [2.46, 2.73]}}, "the first cell": {"vectors, Å": [[11.692, 0.0, 0.0], [0.0, 11.692, 0.0], [0.0, 0.0, 11.692]], "atoms, Å": [["C", 7.96, 6.12, 4.32], ["C", 5.69, 9.55, 4.52], ["C", 3.75, 10.84, 10.2], ["C", 9.99, 2.34, 9.88], ["C", 0.62, 5.52, 7.48], ["C", 9.27, 2.33, 4.12], ["C", 5.41, 6.47, 5.16], ["C", 0.24, 10.68, 9.35], ["C", 9.79, 5.18, 8.53], ["C", 7.41, 3.89, 6.06], ["C", 4.99, 11.53, 1.52], ["C", 4.27, 3.28, 7.13], ["C", 2.96, 5.5, 1.71], ["C", 8.64, 3.86, 0.68], ["C", 3.31, 2.44, 2.84], ["C", 1.7, 0.24, 6.86], ["C", 7.85, 10.9, 2.48], ["C", 1.67, 8.06, 3.15], ["C", 6.67, 0.19, 8.83], ["C", 11.0, 9.52, 2.38], ["C", 6.88, 5.52, 8.42], ["C", 10.66, 6.4, 4.88], ["C", 9.74, 1.77, 8.56], ["C", 3.75, 6.35, 7.84], ["C", 1.22, 2.49, 8.6], ["C", 6.59, 9.95, 11.39], ["C", 10.25, 0.17, 0.72], ["C", 5.84, 8.95, 8.62], ["C", 9.6, 9.66, 4.54], ["C", 0.59, 9.04, 6.06], ["C", 8.98, 9.93, 8.11], ["C", 11.66, 8.07, 10.99], ["C", 2.51, 10.68, 4.19], ["C", 11.17, 4.99, 11.08], ["C", 4.49, 7.16, 10.9], ["C", 2.36, 4.67, 10.4], ["C", 4.36, 4.42, 4.21], ["C", 6.59, 9.1, 5.49], ["C", 3.77, 0.54, 9.76], ["C", 7.29, 7.81, 1.74], ["C", 10.47, 0.02, 6.44], ["C", 0.29, 0.47, 3.22], ["C", 3.62, 4.56, 9.78], ["C", 7.36, 1.28, 0.21], ["C", 3.06, 3.19, 6.35], ["C", 1.33, 10.62, 0.46], ["C", 8.65, 7.34, 1.55], ["C", 1.34, 7.46, 11.26], ["C", 8.09, 5.16, 3.27], ["C", 11.41, 6.21, 1.67], ["N", 3.41, 9.53, 6.78], ["N", 5.86, 4.63, 0.79], ["N", 9.28, 9.85, 10.8], ["N", 8.3, 6.27, 10.91], ["N", 8.67, 7.36, 7.01], ["N", 4.23, 8.93, 1.9], ["N", 1.8, 8.18, 8.75], ["N", 11.46, 2.63, 1.1], ["N", 4.7, 0.66, 6.8], ["N", 1.94, 1.87, 0.01], ["N", 0.73, 4.11, 3.32], ["N", 6.71, 3.0, 9.31], ["N", 6.34, 2.65, 3.45], ["N", 11.17, 3.36, 5.77], ["Ti", 5.26, 4.25, 8.66], ["Ti", 8.31, 11.12, 0.44], ["Ti", 4.81, 3.73, 2.29], ["Ti", 9.35, 4.47, 10.5], ["Ti", 1.28, 5.57, 0.23], ["Ti", 7.9, 1.53, 9.82], ["Ti", 11.15, 3.71, 7.91], ["Ti", 0.43, 8.03, 1.46], ["Ti", 4.32, 10.38, 3.27], ["Ti", 6.05, 1.74, 7.64], ["Ti", 5.5, 6.93, 8.94], ["Ti", 1.71, 0.23, 10.44], ["Ti", 2.35, 8.83, 4.98], ["Ti", 6.46, 7.62, 3.8], ["Ti", 3.15, 7.63, 0.93], ["Ti", 3.27, 2.59, 10.46], ["Ti", 1.2, 2.25, 6.23], ["Ti", 2.22, 0.96, 3.64], ["Ti", 9.0, 9.05, 2.53], ["Ti", 7.43, 8.84, 7.28], ["Ti", 8.49, 6.63, 8.96], ["Ti", 7.44, 2.06, 5.03], ["Ti", 6.57, 0.9, 2.18], ["Ti", 11.38, 2.47, 3.72], ["Ti", 7.55, 10.2, 9.58], ["Ti", 8.85, 7.8, 5.08], ["Ti", 10.18, 0.05, 10.18], ["Ti", 2.82, 6.74, 9.76], ["Ti", 0.07, 0.69, 8.07], ["Ti", 8.68, 0.16, 7.6], ["Ti", 3.64, 1.35, 1.2], ["Ti", 10.46, 9.08, 9.41], ["Ti", 0.51, 11.26, 5.25], ["Ti", 10.14, 6.79, 0.09], ["Ti", 1.79, 3.34, 1.6], ["Ti", 10.71, 4.32, 1.34], ["Ti", 8.15, 3.84, 7.97], ["Ti", 1.25, 6.0, 2.96], ["Ti", 7.9, 8.28, 11.48], ["Ti", 7.71, 10.56, 4.53], ["Ti", 3.39, 10.4, 0.66], ["Ti", 6.38, 4.61, 4.35], ["Ti", 10.99, 10.02, 0.35], ["Ti", 4.13, 5.24, 6.14], ["Ti", 6.25, 9.67, 1.65], ["Ti", 4.62, 2.37, 4.93], ["Ti", 1.91, 7.13, 7.17], ["Ti", 11.4, 8.37, 4.27], ["Ti", 9.81, 6.33, 2.97], ["Ti", 3.39, 11.27, 5.92], ["Ti", 9.56, 2.02, 0.32], ["Ti", 1.57, 9.94, 7.65], ["Ti", 4.91, 10.85, 8.29], ["Ti", 2.49, 3.7, 4.24], ["Ti", 10.09, 11.42, 2.87], ["Ti", 5.65, 0.14, 11.11], ["Ti", 9.33, 4.43, 5.07], ["Ti", 6.61, 3.15, 11.47], ["Ti", 9.89, 1.89, 6.12], ["Ti", 3.12, 1.49, 7.91], ["Ti", 2.28, 4.31, 8.11], ["Ti", 0.39, 3.05, 10.65], ["Ti", 4.91, 9.1, 10.52], ["Ti", 4.22, 5.23, 11.69], ["Ti", 0.48, 0.82, 1.14], ["Ti", 3.87, 6.37, 3.61], ["Ti", 7.56, 5.59, 1.01], ["Ti", 8.17, 3.27, 2.64], ["Ti", 4.82, 8.16, 6.36], ["Ti", 10.47, 6.53, 7.0], ["Ti", 1.27, 10.24, 2.58], ["Ti", 0.43, 5.01, 5.45], ["Ti", 0.01, 6.23, 9.44], ["Ti", 1.6, 9.26, 10.4], ["Ti", 10.32, 9.76, 6.54], ["Ti", 7.14, 6.01, 6.41]]}, "notes_on_the_results": {"doubts": ["Up to 20 of a cell's light atoms ended within 1.6 Å of another, and so are bonded to each other.", "A glass began to crystallise in its first quench, and was cooled again faster."]}, "run_times": ["melting and quenching, on the learned potential PET-MAD-XS, 3 runs (140 atoms): 1,690 to 1,945 s each on 4 vCPUs (AMD EPYC).", "relaxations with the learned potential PET-MAD, and not DFT, 3 runs (140 atoms): 25 to 34 s each on 4 vCPUs (AMD EPYC).", "PBEsol relaxation, in VASP, 6 runs (140 atoms): 764 to 3,568 s each on 32 vCPUs (AMD EPYC, Intel Xeon).", "r²SCAN single point with optical matrix elements, in VASP, 3 runs (140 atoms): 931 to 1,237 s each on 32 vCPUs (AMD EPYC, Intel Xeon).", "PBEsol single point with optical matrix elements, in VASP, 3 runs (140 atoms): 610 to 1,284 s each on 32 vCPUs (AMD EPYC).", "LDA single point with optical matrix elements, in VASP, 3 runs (140 atoms): 905 to 1,017 s each on 32 vCPUs (AMD EPYC)."]}